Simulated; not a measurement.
{"material": "amorphous SiO₂/largely crystalline HfO₂ with an oxide layer of 75% Ti and 25% Lu", "family": "dipole layers between amorphous silica and largely crystalline hafnia", "design": {"dopant": "Ti", "codopant": "Lu", "share": 25}, "added_cations_1e14_per_cm2": {"Lu": 1.81, "Ti": 5.44}, "method": "Learned potentials made this structure. NEP89 quenched the two films, and PET-MAD relaxed them, and then, with every mass set to 25 u, melted the middle of the stack at 5000 K, held it at 3200 K for 4.5 ps, cooled it to 1400 K in 9 ps and then to 100 K, and relaxed it. r²SCAN at 500 eV (PAW, Γ point, dipole correction) then relaxed it for up to 12 steps, towards 0.12 eV/Å. Atoms tagged 0 stayed where the potentials put them, and those tagged 2 moved as one body. The undoped stacks' and crystalline oxides' values were calculated beforehand in the DFT code, with the same PAW files. A threshold shift is the vacuum step of a blank, which is the same stack with a layer of HfO₂, less this stack's.", "check_against_measurements": "This method missed its check: for six elements, differences between mean shifts were 0.32 V off, where 0.25 was allowed and predicting no change gives 0.44. That supports a large change's direction, and not its size. The other quantities are unchecked. No measured shift was compared for Lu. Measured with Ti alone, in other stacks: about +0.25 V for 1 nm of its oxide (Maeng et al., Applied Physics Letters 96, 082905, 2010).", "limits": "There is no silicon channel, gate metal or fixed charge, and the layer was put at the interface by hand. The potentials have no explicit long-range electrostatics. PET-MAD's energies favour large dipoles more than r²SCAN's do, so it probably exaggerates differences between layers. The slab's free faces can set its gap. The melt's height is fixed by an assumed volume for each oxide, which the added thickness mostly repeats.", "note": "This is one small glass. Its step scatters from glass to glass by 0.6 to 1.2 V, depending on the layer, so only the mean of many is a prediction. A state's shares are as the DFT code divides it among the atoms, and another division would give other shares.", "zero_of_the_shifts": "The blank only adds HfO₂ to HfO₂, which should shift nothing, yet its vacuum step lies 0.26 ± 0.05 V from that of the stack with no layer, for an unknown cause. So the zero of these shifts is unsure by about that much, and those from the blank were mostly more negative than the measured ones. This layer's mean shift is negative from the blank and positive from the stack with no layer, so the calculation doesn't show which way it moves a threshold.", "threshold_shift_of_all_cells_V": {"mean": -0.099, "standard_error": 0.064, "cells": 126, "mean_from_the_stack_with_no_layer": 0.167}, "r2SCAN": {"vacuum_step_hafnia_less_silica_eV": -1.64, "slab_gap_eV": 2.541, "highest_filled_state_shares": {"Si": 0.03, "O": 0.92, "Hf": 0.0, "Ti": 0.0, "Lu": 0.04}, "lowest_empty_state_shares": {"Si": 0.01, "O": 0.19, "Hf": 0.01, "Ti": 0.79, "Lu": 0.0}, "threshold_shift_V": 0.096, "largest_force_left_eV_per_angstrom": 0.066, "dopants": {"Lu": {"effective_coordination_number": 5.07, "oxygen_bond_angstrom": 2.177, "share_of_its_oxygens_on_Si": 0.6, "share_of_its_oxygens_on_Hf": 0.3}, "Ti": {"effective_coordination_number": 4.05, "oxygen_bond_angstrom": 1.852, "share_of_its_oxygens_on_Si": 0.43, "share_of_its_oxygens_on_Hf": 0.48}}, "Si_O_Si_bridges": 38, "oxygens_on_one_Si": 20, "O_O_bonds": 0}, "structure_from_the_learned_potentials": {"cell_angstrom": [10.5, 10.5, 29.0], "elements": "Si O Si Si Si O O O O Si O O Si O O O O O Si O O Si O O Si Si O Si O Si O O O O Si O O Si O Si O O O Si Si O Si Si Si O Si O O O Si O O O O O O O O Si O O O O O Si O O Hf O Hf O O O O O O Hf O O O Hf Hf O Hf O O Hf Hf Hf O O Hf O Hf O O Hf Hf Hf O Hf O O O Hf O O Hf Hf Hf O O O O O O Hf O O Hf O O O O O O O O O O Hf O O Hf Hf O O O O Ti O Ti Lu O O O Ti Lu O O O O O Ti O O O O Ti O Ti O", "tags": "00001001110001000001110011011001110110111000011011000011100110111100100022121212221221212222211121112112212222112212212112211122222111111211111111111111111111111111111", "positions_angstrom": [[8.664, 9.329, 6.253], [10.185, 8.838, 6.192], [7.684, 6.596, 6.106], [7.259, 2.282, 8.532], [5.484, 8.001, 13.232], [2.057, 10.131, 6.174], [5.978, 1.662, 7.738], [9.386, 4.544, 15.366], [2.933, 6.062, 11.932], [1.787, 1.783, 8.964], [9.453, 3.037, 5.259], [3.985, 9.291, 7.649], [4.941, 5.082, 6.279], [6.382, 2.599, 12.077], [10.035, 4.465, 7.508], [1.264, 8.725, 8.237], [8.048, 9.364, 7.773], [1.68, 3.224, 8.305], [7.469, 8.053, 8.572], [4.181, 1.012, 11.759], [3.62, 7.321, 9.63], [0.811, 7.616, 15.294], [6.226, 5.941, 5.763], [8.746, 0.332, 5.642], [5.353, 4.369, 9.16], [4.117, 6.486, 10.92], [8.416, 2.32, 7.416], [7.391, 1.475, 11.528], [4.364, 3.17, 9.577], [5.539, 1.998, 6.192], [4.389, 0.881, 5.922], [5.496, 7.239, 18.415], [9.869, 9.195, 10.138], [7.713, 1.606, 9.927], [3.386, 0.126, 6.963], [1.63, 9.489, 10.753], [0.627, 5.011, 9.958], [2.026, 5.938, 6.126], [6.424, 4.944, 13.293], [5.091, 10.216, 11.589], [6.854, 3.817, 8.958], [6.88, 1.986, 5.269], [7.811, 8.13, 5.504], [4.512, 8.522, 8.95], [0.859, 4.606, 8.422], [8.721, 1.465, 12.475], [0.262, 8.906, 11.507], [1.22, 8.806, 6.616], [9.76, 0.704, 13.454], [5.283, 5.388, 10.438], [9.922, 4.499, 5.879], [8.8, 5.603, 5.484], [1.813, 5.718, 7.727], [5.887, 7.891, 8.431], [7.187, 4.224, 18.839], [0.319, 7.383, 11.984], [5.214, 7.296, 11.781], [4.932, 5.23, 7.882], [3.539, 5.602, 5.661], [0.557, 0.727, 8.831], [6.678, 0.027, 11.681], [0.9, 5.006, 5.363], [4.765, 9.573, 10.157], [0.715, 9.707, 9.379], [7.747, 7.675, 10.108], [1.112, 10.368, 17.75], [4.967, 3.49, 5.968], [1.839, 7.519, 5.873], [0.112, 2.241, 16.486], [8.409, 1.913, 5.845], [7.998, 6.759, 7.72], [3.024, 1.074, 8.207], [6.295, 5.296, 22.215], [7.407, 3.546, 21.925], [3.725, 3.009, 16.043], [10.128, 0.043, 21.727], [0.583, 7.092, 16.88], [7.738, 1.797, 23.739], [9.059, 7.433, 18.652], [4.929, 1.793, 23.691], [10.127, 3.539, 21.723], [3.631, 0.043, 23.314], [0.428, 1.741, 13.953], [2.159, 0.042, 21.922], [7.409, 0.048, 21.925], [5.18, 0.077, 19.538], [1.044, 1.793, 22.204], [2.247, 6.816, 18.713], [1.045, 8.793, 22.207], [2.487, 8.794, 23.737], [2.486, 1.796, 23.73], [8.883, 3.543, 23.312], [1.045, 5.292, 22.205], [1.018, 0.462, 15.913], [5.503, 0.494, 17.603], [3.491, 1.356, 19.435], [6.296, 8.797, 22.213], [6.196, 9.494, 15.334], [7.24, 7.143, 19.362], [3.925, 5.186, 20.0], [4.879, 0.046, 21.731], [4.346, 3.279, 19.586], [3.945, 7.101, 19.709], [8.882, 0.045, 23.314], [7.74, 5.294, 23.741], [2.156, 5.541, 17.042], [10.181, 1.794, 23.683], [4.93, 5.295, 23.69], [2.157, 7.043, 21.923], [6.293, 1.796, 22.214], [3.572, 9.225, 19.632], [1.884, 3.993, 15.556], [3.632, 7.042, 23.315], [3.629, 3.543, 23.314], [1.899, 0.054, 19.493], [10.126, 7.042, 21.723], [4.929, 8.793, 23.687], [2.928, 1.174, 15.82], [2.486, 5.293, 23.736], [1.969, 2.074, 10.55], [5.921, 1.827, 20.157], [8.885, 7.044, 23.315], [7.739, 8.8, 23.74], [0.881, 1.852, 19.979], [10.371, 3.534, 19.467], [1.237, 9.131, 15.114], [4.878, 7.044, 21.73], [10.181, 5.291, 23.68], [4.878, 3.543, 21.731], [2.158, 3.545, 21.918], [10.181, 8.788, 23.683], [7.441, 7.334, 16.247], [0.939, 8.802, 20.11], [6.444, 8.877, 20.093], [3.107, 3.721, 17.855], [9.128, 6.086, 16.594], [0.696, 5.234, 20.208], [7.407, 7.047, 21.93], [0.369, 7.047, 19.383], [5.266, 7.58, 16.288], [0.076, 4.904, 17.892], [3.928, 6.159, 16.742], [5.816, 3.608, 18.279], [7.672, 5.403, 17.849], [2.704, 5.16, 13.596], [4.752, 9.419, 12.966], [0.194, 3.33, 15.089], [7.3, 6.302, 11.603], [8.446, 3.285, 19.207], [9.283, 0.101, 14.893], [6.814, 5.286, 20.109], [5.519, 3.529, 13.493], [8.13, 8.77, 14.795], [4.815, 7.16, 14.396], [7.117, 7.91, 13.158], [4.005, 9.117, 16.493], [3.786, 3.695, 12.478], [1.069, 4.522, 13.112], [3.613, 2.543, 11.109], [9.756, 7.326, 14.872], [1.924, 6.497, 14.85], [9.083, 5.22, 11.83], [10.281, 9.868, 12.697], [0.247, 5.543, 11.673], [5.308, 2.17, 15.086], [4.902, 0.092, 15.972], [4.109, 4.441, 14.674]]}, "structure_after_r2SCAN": {"cell_angstrom": [10.5, 10.5, 29.0], "elements": "Si O Si Si Si O O O O Si O O Si O O O O O Si O O Si O O Si Si O Si O Si O O O O Si O O Si O Si O O O Si Si O Si Si Si O Si O O O Si O O O O O O O O Si O O O O O Si O O Hf O Hf O O O O O O Hf O O O Hf Hf O Hf O O Hf Hf Hf O O Hf O Hf O O Hf Hf Hf O Hf O O O Hf O O Hf Hf Hf O O O O O O Hf O O Hf O O O O O O O O O O Hf O O Hf Hf O O O O Ti O Ti Lu O O O Ti Lu O O O O O Ti O O O O Ti O Ti O", "tags": "00001001110001000001110011011001110110111000011011000011100110111100100022121212221221212222211121112112212222112212212112211122222111111211111111111111111111111111111", "positions_angstrom": [[8.664, 9.329, 6.253], [10.185, 8.838, 6.192], [7.684, 6.596, 6.106], [7.259, 2.282, 8.532], [5.598, 8.109, 13.185], [2.057, 10.131, 6.174], [5.978, 1.662, 7.738], [9.642, 4.844, 15.318], [3.025, 6.115, 11.958], [1.788, 1.785, 8.964], [9.453, 3.037, 5.259], [3.985, 9.291, 7.649], [4.941, 5.082, 6.279], [6.466, 2.67, 12.048], [10.035, 4.465, 7.508], [1.264, 8.725, 8.237], [8.048, 9.364, 7.773], [1.68, 3.224, 8.305], [7.469, 8.053, 8.572], [4.24, 1.09, 11.703], [3.636, 7.338, 9.656], [1.006, 7.892, 15.248], [6.226, 5.941, 5.763], [8.746, 0.332, 5.642], [5.356, 4.387, 9.169], [4.195, 6.529, 10.934], [8.416, 2.32, 7.416], [7.461, 1.529, 11.508], [4.332, 3.226, 9.611], [5.539, 1.998, 6.192], [4.389, 0.881, 5.922], [5.669, 7.574, 18.382], [9.888, 9.23, 10.163], [7.774, 1.629, 9.91], [3.386, 0.126, 6.963], [1.656, 9.555, 10.738], [0.672, 5.019, 9.967], [2.026, 5.938, 6.126], [6.551, 5.038, 13.258], [5.137, 10.286, 11.537], [6.844, 3.811, 8.962], [6.88, 1.986, 5.269], [7.811, 8.13, 5.504], [4.512, 8.522, 8.95], [0.859, 4.606, 8.422], [8.799, 1.527, 12.439], [0.306, 8.975, 11.516], [1.22, 8.806, 6.616], [9.909, 0.861, 13.411], [5.33, 5.421, 10.439], [9.922, 4.499, 5.879], [8.8, 5.603, 5.484], [1.813, 5.718, 7.727], [5.887, 7.891, 8.431], [7.386, 4.569, 18.79], [0.393, 7.448, 11.981], [5.302, 7.342, 11.776], [4.932, 5.23, 7.882], [3.539, 5.602, 5.661], [0.554, 0.737, 8.808], [6.722, 0.095, 11.65], [0.9, 5.006, 5.363], [4.796, 9.602, 10.13], [0.72, 9.725, 9.37], [7.781, 7.707, 10.099], [1.332, 10.702, 17.692], [4.967, 3.49, 5.968], [1.839, 7.519, 5.873], [0.324, 2.513, 16.32], [8.409, 1.913, 5.845], [7.998, 6.759, 7.72], [3.024, 1.074, 8.207], [6.525, 5.666, 22.162], [7.636, 3.916, 21.872], [3.919, 3.266, 16.042], [10.358, 0.414, 21.674], [0.79, 7.422, 16.848], [7.967, 2.167, 23.686], [9.27, 7.729, 18.594], [5.158, 2.164, 23.638], [10.357, 3.909, 21.67], [3.86, 0.413, 23.261], [0.591, 1.915, 13.804], [2.388, 0.413, 21.869], [7.638, 0.418, 21.872], [5.393, 0.435, 19.489], [1.273, 2.163, 22.151], [2.462, 7.156, 18.642], [1.275, 9.164, 22.154], [2.716, 9.164, 23.684], [2.716, 2.166, 23.677], [9.112, 3.914, 23.259], [1.275, 5.662, 22.152], [1.211, 0.73, 15.838], [5.649, 0.848, 17.54], [3.702, 1.71, 19.41], [6.526, 9.168, 22.16], [6.361, 9.79, 15.256], [7.44, 7.503, 19.275], [4.098, 5.535, 19.967], [5.109, 0.416, 21.678], [4.539, 3.632, 19.552], [4.126, 7.453, 19.681], [9.112, 0.416, 23.261], [7.969, 5.665, 23.688], [2.352, 5.837, 16.988], [10.41, 2.164, 23.63], [5.159, 5.665, 23.637], [2.387, 7.414, 21.87], [6.522, 2.167, 22.161], [3.785, 9.582, 19.594], [2.103, 4.236, 15.468], [3.861, 7.413, 23.262], [3.858, 3.914, 23.261], [2.108, 0.411, 19.438], [10.355, 7.412, 21.67], [5.159, 9.163, 23.634], [3.121, 1.443, 15.761], [2.716, 5.663, 23.683], [1.95, 2.081, 10.554], [6.142, 2.181, 20.105], [9.115, 7.414, 23.262], [7.969, 9.17, 23.688], [1.105, 2.216, 19.932], [10.584, 3.897, 19.442], [1.465, 9.391, 15.035], [5.108, 7.414, 21.677], [10.41, 5.662, 23.627], [5.108, 3.914, 21.679], [2.388, 3.915, 21.866], [10.411, 9.159, 23.63], [7.632, 7.671, 16.24], [1.159, 9.16, 20.059], [6.67, 9.243, 20.023], [3.265, 4.014, 17.828], [9.349, 6.379, 16.56], [0.902, 5.607, 20.154], [7.637, 7.417, 21.878], [0.595, 7.414, 19.311], [5.458, 7.844, 16.265], [0.272, 5.219, 17.836], [4.141, 6.396, 16.718], [6.005, 3.956, 18.244], [7.859, 5.717, 17.768], [2.831, 5.263, 13.645], [4.81, 9.489, 12.912], [0.381, 3.604, 14.921], [7.396, 6.354, 11.624], [8.657, 3.659, 19.184], [9.472, 0.339, 14.896], [7.023, 5.653, 20.046], [5.626, 3.624, 13.451], [8.282, 9.02, 14.696], [4.989, 7.327, 14.411], [7.229, 8.039, 13.115], [4.192, 9.372, 16.474], [3.812, 3.726, 12.549], [1.143, 4.636, 13.14], [3.569, 2.61, 11.138], [9.943, 7.61, 14.85], [2.073, 6.714, 14.827], [9.175, 5.246, 11.853], [10.318, 9.936, 12.715], [0.328, 5.604, 11.677], [5.478, 2.4, 15.036], [5.063, 0.356, 15.925], [4.309, 4.668, 14.651]]}, "run_times": ["melt and quench of 2 cells with the learned potential PET-MAD, 64 runs (167 atoms): 2,076 to 5,847 s each on 4 vCPUs (AMD EPYC, Intel Xeon).", "r²SCAN relaxation, 128 runs (167 atoms): 122 to 1,165 s each on 16 vCPUs (AMD EPYC, Intel Xeon).", "HSE06 single point, 4 runs (167 atoms): 754 to 1,381 s each on 16 vCPUs (Intel Xeon)."]}